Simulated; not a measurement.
{"formula": "ScPdBi", "space_group": "F-43m", "property": "Bader charges", "method": {"name": "r²SCAN, with Bader's analysis of the density", "program": "our DFT code", "known_error": "In our tests on over 100 crystals, our DFT code's and VASP's mean charges of an element differed by 0.01 e in the median, and by about 0.3 e at most, in perchlorates, where our DFT code's match a calculation with all the electrons."}, "notes": ["A Bader charge is not an oxidation state: in a salt it's usually smaller, and in an alloy it also counts how the atoms share the space.", "Our own script averages the atoms' charges, and gives any maximum of the density on a bond between two like atoms of a non-metal or metalloid to those atoms.", "The values leave out spin–orbit coupling.", "The remaining notes are on the crystal's structure and ground state.", "The ground state's two gaps alone don't show whether spin–orbit coupling has inverted the bands.", "Without spin–orbit coupling, the gap in r²SCAN of a compound of Pb, Bi or Po can be far wider than the real one, as it is in PbTe and Bi₂Te₃."], "structure": {"cell": {"a": 6.469}, "sites": [["Sc", "4a", 0, 0, 0], ["Pd", "4c", 0.25, 0.25, 0.25], ["Bi", "4b", 0.5, 0.5, 0.5]], "relaxed_in": "r²SCAN", "starting_structure": "a calculated one from the Materials Project"}, "values": {"mean_charges_e": {"Sc": 1.6, "Pd": -1.16, "Bi": -0.44}, "mean_basin_volumes_Å3": {"Sc": 12.3, "Pd": 23.9, "Bi": 31.5}}, "ground_state": {"method": "r²SCAN", "program": "our DFT code", "energy_above_hull_meV_per_atom": 0, "magnetic_order": "none"}, "run_times": {"this_property": ["Our DFT code, r²SCAN single point with Bader charges (3 atoms, 8×8×8 k-mesh): 4 s on 4 vCPUs (AMD EPYC)."]}}